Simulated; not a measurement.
{"formula": "CaMg(AsO4)F", "space_group": "C2/c", "property": "point defect", "of": {"defect": "Ca vacancy"}, "method": {"name": "r²SCAN supercell at one k-point, searched from several starting structures in PBEsol, corrected for its size, and set against HSE06's band edges", "program": "VASP 6.6.1, with our DFT code for the band edges and the permittivity, and pydefect 0.10.1 for the correction", "known_error": "This sort of defect wasn't checked systematically, but donors' levels deeper than 0.1 eV were 0.4 eV from measured ones on average, and anion vacancies' 0.6 eV, and localised holes were up to 0.8 eV too deep; formation energies were 0.5 eV off for Schottky and Frenkel pairs, nearly all in halides, and a like calculation of neutral oxygen vacancies was 0.8 eV off."}, "notes": ["Charges from +4 to −2 were calculated, in a supercell of 80 atoms whose images lie 10.0 Å apart. There, at one mean-value k-point, away from Γ, VASP relaxed 60 defect structures with PBEsol, and then, with r²SCAN, the best at each charge that the defect held. A relaxation stops, often at its first step in the second functional, once it is predicted to gain under 4 meV more in the first or 8 meV in the second, and that gain is counted. One that runs out of steps may have up to 50 meV left. The size correction (after Kumagai and Oba) uses a static permittivity of 7.9 to 15.1 by axis.", "At a charge of 0 or above, the vacancy's holes can bond the anions around it in many ways. So further starting structures brought those anions together, or moved one towards the empty site. The most promising new structures, if any, were also relaxed in r²SCAN, and count where it finds them clearly lower. A still lower one isn't ruled out.", "The remaining notes are on the crystal's structure and ground state.", "The gap in r²SCAN is typically 20 to 30% too narrow, by our tests."], "caution": "Some of these results are doubtful; see the notes after them.", "structure": {"cell": {"a": 6.698, "b": 8.944, "c": 7.066, "beta": 113.42}, "sites": [["Ca", "4e", 0, 0.3322, 0.25], ["Mg", "4a", 0, 0, 0], ["As", "4e", 0, 0.6787, 0.25], ["O", "8f", 0.1133, 0.2152, 0.6203], ["O", "8f", 0.179, 0.438, 0.9231], ["F", "4e", 0, 0.0818, 0.25]], "relaxed_in": "r²SCAN", "starting_structure": "a calculated one from the Materials Project"}, "values": {"host_band_gap_eV": 6.32, "stable_charges": null, "transition_levels": [{"charges": "0/-1", "above_valence_band_eV": null, "below_conduction_band_eV": null}, {"charges": "-1/-2", "above_valence_band_eV": 2.33, "below_conduction_band_eV": 3.99, "kind": "hole localised at the defect"}], "formation_energy_with_fermi_level_at_valence_band_top_eV": {"+3": null, "0": null, "-1": 5.3, "-2": 7.63}, "formation_energy_with_fermi_level_in_mid_gap_eV": 1.31, "growth_for_these_energies": {"favours_the_defect": "most", "chemical_potentials_from_elements_at_0_K_eV": {"Ca": -7.0}, "in_equilibrium_with": ["O₂ gas at 1000 K and 1 bar", "solid Mg₂(AsO₄)F (structure by analogy)", "solid MgF₂ from the Materials Project", "solid CaAs₂O₆ from the Materials Project"]}, "opposite_growth": {"chemical_potentials_from_elements_at_0_K_eV": {"Ca": -4.44}, "in_equilibrium_with": ["elemental As", "solid CaF₂ from the Materials Project", "solid Ca₅(AsO₄)₃F from the Materials Project", "solid MgO from the Materials Project"], "adds_to_formation_energy_eV": 2.56}, "unpaired_electrons": {"-1": 1, "-2": 0}, "capture_of_a_carrier": {"charge_before": -1, "captures": "electron", "zero_phonon_line_eV": 3.99, "relaxation_energy_eV": 1.61, "mean_phonon_energy_meV": 59, "huang_rhys_factor": 27.0, "classical_barrier_to_nonradiative_capture_eV": 0.89, "emission_peak_if_radiative_eV": 2.39, "emission_width_at_300_K_eV": 0.8}}, "ground_state": {"method": "r²SCAN", "program": "our DFT code", "energy_above_hull_meV_per_atom": 0, "magnetic_order": "none"}, "notes_on_the_results": {"notes": ["Aligned by the mean electrostatic potential, HSE06's valence-band top lies 0.83 eV below r²SCAN's, and its conduction-band bottom 0.39 eV above r²SCAN's, whose gap is 5.10 eV with the supercell's settings. Unless it is said below, a deep level stays put while those edges move, so its depth changes by that edge's shift.", "The level (0/−1) isn't given: a further hole may well be held like the one before it, but this method can't show how deeply. At the level (−1/−2) the hole is localised on a single O (one with 1 As, 1 Ca and 1 Mg neighbours). Its energy is taken from the orbital that it empties, in the distorted cell with that orbital filled, since r²SCAN would spread it out, and moves with the valence-band top from r²SCAN to HSE06.", "At a charge of −2, its nearest F (at first 2.24 Å away) moves by under 0.05 Å on average, and its 6 nearest O (at first 2.42 to 2.63 Å away) move about 0.2 Å outwards. At a charge of +3, with one unpaired electron and 78% of the atoms' spin on two O, one O atom nearby moves 2.3 Å, into the empty site, and then has 1 O at 1.19 Å, while one other O atom moves 2.1 Å. At a charge of −1 the defect has the localised hole. 81% of its orbital is on one O, with 10% on another O nearby. The first O's bond to As, of 1.68 Å, lengthens by 0.08 Å, its bond to Mg, of 2.05 Å, lengthens by 0.15 Å, and its bond to Ca, of 2.80 Å, lengthens by 0.59 Å. The O moves 0.35 Å relative to those neighbours.", "At a charge of +4 it or the atoms near it can rearrange, but the best such structure that was found didn't come out stable: one O atom nearby moves 2.7 Å, into the empty site, and then has 1 O at 1.18 Å, while one other O atom moves 2.1 Å towards the site.", "At a charge of −1 the defect can capture an electron from the conduction-band bottom, which frees 3.99 eV. The atoms then move, by 4.0 amu^½ Å in mass-weighted distance, and give 1.61 eV to phonons, so the emission peaks at 2.39 eV. Of that relaxation, 0.52 eV is the correction for the cell's size, mostly for the ions' polarisation beyond it. The motion and its forces are only those within the cell. By the forces that set off that motion, the phonons' mean energy is 59 meV, and so the Huang–Rhys factor is 27. That makes the band 0.73 eV wide at half its height in the cold, and 0.80 eV at 300 K. The two states' parabolas cross 0.89 eV up, which is the classical barrier to capture without light. Any error in HSE06's gap passes into these energies. Stiff modes rule the phonons' mean energy, so the Huang–Rhys factor is a lower bound. The electron is taken from its band's edge, though by this method it first traps itself in this crystal, by 0.97 eV, which would lower the zero-phonon line by as much. In our tests in GaN, this method's emission peaks were 0.15 to 0.9 eV too low.", "Where this defect's charge is +4, +3, +2 or +1, an atom has left its site, or a carrier lies some way off, so the defect has no clear centre. The size correction's point charge is then put at whichever of several places, among the defect's parts, makes the correction largest. One point charge describes so extended a defect only roughly, so those energies and their levels are less sure.", "These further numbers aren't settled. By r²SCAN's own states, at +4, +3, +2, +1, 0, −1 and −2, without the trapped one, (+1/−2) lies 1.30 eV above the valence-band top, and the metastable (0/−1) lies 1.61 eV above the valence-band top. A carrier in a wide orbital is counted from its band edge there, and moves with it from r²SCAN to HSE06. The energy of so spread a hole depends on the cell. At its one k-point, the perfect crystal's highest filled level lies 0.05 eV below the valence-band top.", "By this method a hole also traps itself in the perfect crystal, by 1.13 eV, so no more than the rest of its depth binds it to the defect. Whether a charge more positive than 0 is stable isn't known, since that turns on an energy that this method can't give.", "These numbers aren't settled, and are only for information. The charges that came out stable are +3, −1 and −2.", "F₂ and O₂ are taken as no richer than at 1000 K and 1 bar, and all else is at 0 K. With the Fermi level less than 2.50 eV below the conduction-band bottom its energy is below zero, so it would form until it had pushed the Fermi level back.", "Only the nearest neighbours are listed, so longer bonds may be left out. HSE06 often makes so wide a gap too narrow, by a few tenths of an eV or, in the widest, by over 2 eV, so levels may lie further from one edge or both than is given, and one just inside the true gap may be missed. The edges' error also passes into the formation energies of charged states, and of those with a shallow or localised carrier.", "Any figure here that rests on the energy at a charge of +4 or +1 may be only rough. The size correction takes the defect for one point charge, which fits at least one of its states there poorly.", "At one or more charges, the potentials at the distant atoms, on which the correction for the supercell's size is aligned, disagree among themselves. So that correction is unusually uncertain there, and the values that it's likeliest to spoil aren't given.", "The remaining notes are on the crystal's structure and ground state.", "The crystal's relaxation began in space group Cc with 16 atoms in the primitive cell, and ended within 0.03 Å of the higher symmetry of space group C2/c."]}, "run_times": {"this_property": ["Our DFT code, r²SCAN single point (16 atoms, 48 k-points): 9 s on 4 vCPUs (AMD EPYC).", "Our DFT code, HSE06 single point (16 atoms, 30 k-points): 26 s on 16 vCPUs (AMD EPYC).", "Our DFT code, r²SCAN single point with band energies (16 atoms, 120 k-points, bands at 4 k-points): 17 s on 4 vCPUs (AMD EPYC).", "Our DFT code, r²SCAN DFPT Γ-point phonons, permittivity and Born charges with their ground state (16 atoms, 48 k-points, further k-points of its own for the field's response): 34 s on 16 vCPUs (AMD EPYC).", "pydefect, finite-size charge corrections, 63 runs: 2 to 7 s each on 4 vCPUs (AMD EPYC), summing to 3.0 min.", "Its runs, timed or not, include those on the perfect crystal, and any on an element, but not those behind its hull of competing phases."]}}